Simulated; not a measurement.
{"formula": "HfNi2Si2", "space_group": "I4/mmm", "property": "thermal expansion", "method": {"name": "the quasi-harmonic approximation to first order (Grüneisen's relation), by finite displacements in r²SCAN", "program": "The DFT code for the forces and stresses, with our own scripts for the phonons and their sums", "known_error": "In our test of r²SCAN on 24 metals, mostly elements, the mean coefficient near 300 K was typically 10% from the measured one, and nine in ten were within 27%, while along an axis r²SCAN and PBEsol differed by up to 7 × 10⁻⁶/K in seven metals, and by 17 in a layered one."}, "notes": ["The phonons are frozen waves at 5 special wavevectors, in supercells of up to 20 atoms, with the crystal pulled and pushed by up to 0.8%.", "The modes and the stiffness are kept as at 0 K, so above 300 K a real crystal's coefficient usually rises further than these do.", "The full quasi-harmonic approximation, which lets the crystal soften as it swells, is no surer than the first order. Here the full approximation takes each frequency as a straight line in the strain. In our test on seven cubic crystals, a fifth to a third of its rise over the first-order value came from that simplification.", "In our test, a finer set of wavevectors typically moved the Grüneisen parameter of a group of modes by under 0.1, but by up to 0.4, and its mean frequency by up to 6%.", "The listed modes are at the volume of 0 K, and their Grüneisen parameters are for pressure from all sides. A single mode's is less sure than a group's, above all at a low frequency.", "In a metal the axes are much less sure than their mean.", "Left out are defects, melting and other changes of phase, and any anharmonicity beyond the modes' shift with strain.", "A mean coefficient is over the directions, and at one temperature unless a range is named. The bulk moduli are Reuss's bound. Those at 0 and 300 K are the static lattice's at those temperatures' volumes, so they have only the softening that comes from swelling. The modes are grouped by frequency, and their Grüneisen parameters are weighted by heat capacity. Those, the thermal pressures and any compliances are at the volume of 0 K with zero-point motion, and the mean coefficient is the thermal pressure over three times the modulus there.", "Wavevectors q are in the reciprocal axes of the conventional cell.", "The values leave out spin–orbit coupling."], "structure": {"cell": {"a": 3.727, "c": 9.607}, "sites": [["Hf", "2a", 0, 0, 0], ["Ni", "4d", 0, 0.5, 0.25], ["Si", "4e", 0, 0, 0.3802]], "relaxed_in": "r²SCAN", "starting_structure": "a calculated one from the Materials Project"}, "values": {"mean_linear_expansion_at_300_K_1e-6_per_K": 9.0, "expansion_by_axis_at_300_K_1e-6_per_K": {"a": 13.4, "b": 13.4, "c": 0.2}, "thermal_pressure_by_axis_at_300_K_MPa_per_K": {"a": 5.3, "b": 5.3, "c": 4.2}, "compliances_at_0_K_per_TPa": {"S11 + S12": 4.31, "S13": -2.24, "S33": 5.74}, "mean_linear_expansion_by_temperature_1e-6_per_K": {"100 K": 5.1, "200 K": 7.9, "300 K": 9.0, "400 K": 9.5, "500 K": 9.8, "700 K": 10.0, "1000 K": 10.1, "1300 K": 10.2}, "mean_linear_expansion_from_300_to_1000_K_1e-6_per_K": 9.8, "fully_quasi_harmonic_expansion_at_300_K_1e-6_per_K": 9.5, "mean_gruneisen_parameter_at_300_K": 1.84, "mean_frequency_by_third_of_the_modes_cm-1": {"lowest": 112, "middle": 228, "highest": 407}, "gruneisen_parameter_by_third_of_the_modes": {"lowest": 2.2, "middle": 1.7, "highest": 1.6}, "part_of_mean_expansion_by_third_of_the_modes_1e-6_per_K": {"lowest": 4.0, "middle": 2.9, "highest": 2.1}, "thermal_pressure_at_300_K_MPa_per_K": 5.0, "zero_point_swelling_percent_of_volume": 0.51, "volume_at_300_K_Å3_per_atom": 13.49, "density_at_300_K_g_per_cm3": 8.67, "static_bulk_modulus_GPa": 189, "bulk_modulus_at_0_K_GPa": 185, "bulk_modulus_at_300_K_GPa": 182, "heat_capacity_at_constant_pressure_at_300_K_J_per_K_mol_atoms": 22.4, "specific_heat_at_300_K_J_per_g_K": 0.318, "electrons_part_of_heat_capacity_J_per_K_mol_atoms": 0.3, "calculated_wavevectors": [{"at": "q = (0, 0, 1)", "percent_of_zone": 12.5, "modes_as_cm-1_and_gruneisen_parameter": [[85, 2.4], [85, 2.4], [98, 2.6], [117, 1.7], [117, 1.7], [196, 1.77], [200, 1.81], [208, 2.07], [208, 2.07], [331, 1.41], [376, 1.43], [376, 1.43], [393, 1.68], [393, 1.68], [502, 1.77]]}, {"at": "q = (1/4, 0, 3/4)", "percent_of_zone": 25.0, "modes_as_cm-1_and_gruneisen_parameter": [[76, 1.7], [91, 2.5], [99, 2.4], [123, 2.1], [140, 1.9], [174, 1.77], [192, 2.08], [197, 1.79], [220, 1.95], [338, 1.52], [378, 1.45], [379, 1.45], [389, 1.64], [390, 1.58], [502, 1.8]]}, {"at": "q = (1/2, 0, 1/2)", "percent_of_zone": 25.0, "modes_as_cm-1_and_gruneisen_parameter": [[93, 2.4], [109, 2.9], [110, 2.8], [121, 1.7], [148, 2.3], [151, 2.4], [172, 1.72], [198, 1.62], [217, 1.85], [351, 1.65], [380, 1.49], [381, 1.59], [383, 1.39], [383, 1.52], [499, 1.83]]}, {"at": "q = (1/2, 1/4, 1/4)", "percent_of_zone": 25.0, "modes_as_cm-1_and_gruneisen_parameter": [[95, 2.5], [106, 2.5], [108, 2.5], [132, 1.6], [145, 1.4], [173, 1.59], [193, 1.7], [203, 1.47], [234, 1.86], [355, 1.72], [381, 1.44], [383, 1.39], [385, 1.48], [387, 1.6], [498, 1.85]]}, {"at": "q = (1/2, 1/2, 0)", "percent_of_zone": 12.5, "modes_as_cm-1_and_gruneisen_parameter": [[98, 2.6], [101, 1.7], [104, 2.5], [132, 2.0], [153, 1.1], [176, 1.47], [214, 1.45], [216, 1.42], [253, 1.84], [366, 1.84], [381, 1.44], [381, 1.47], [382, 1.16], [387, 1.66], [498, 1.86]]}]}, "ground_state": {"method": "r²SCAN", "program": "dft", "energy_above_hull_meV_per_atom": 0, "magnetic_order": "none"}, "notes_on_the_results": {"notes": ["The wavevectors were chosen by the learned potentials PET-OMAD and PET-MAD, which give 11.1 and 10.9 × 10⁻⁶/K for the mean coefficient at 300 K, on structures that the potentials relaxed and DFT didn't. In our tests such a set typically missed a denser one's mean coefficient by 1%, and one time in ten by 4%, and an axis by three times as much.", "No mode at these wavevectors has a negative Grüneisen parameter.", "In DFT the crystal has no imaginary mode at the wavevectors that were calculated for these numbers, near the volume that zero-point motion gives it. The electrons are smeared by 0.25 eV, which can hide an instability that comes from states near the Fermi level. The crystal is stable throughout the zone in the learned potentials PET-OMAD, PET-MAD and PET-OMat, on structures that the potentials relaxed and DFT didn't.", "A separate calculation of its harmonic spectrum, by frozen waves, found no imaginary mode at its own wavevectors."]}, "run_times": {"this_property": ["The learned potential PET-OMAD, relaxation, and quasi-harmonic phonons in supercells (5-atom unit cell): 89 s on 4 vCPUs (AMD EPYC).", "The learned potential PET-MAD, relaxation, and quasi-harmonic phonons in supercells (5-atom unit cell): 2.0 min on 4 vCPUs (AMD EPYC).", "The learned potential PET-OMat, relaxation, and quasi-harmonic phonons in supercells (5-atom unit cell): 86 s on 4 vCPUs (AMD EPYC).", "r²SCAN single point, 50 runs: from 8 s (5 atoms, 1,600 k-points) to 75 s (10 atoms, 240 k-points) on 4 vCPUs, summing to 20 min.", "r²SCAN single point, 58 runs: from 6 s (10 atoms, 240 k-points) to 76 s (20 atoms, 135 k-points) on 16 vCPUs, summing to 30 min.", "Together these used 9.8 vCPU-hours."]}}